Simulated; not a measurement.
{"formula": "RbCrV2O7", "space_group": "P2/c", "property": "magnetic ground state among collinear orders", "method": {"name": "r²SCAN+U (U = 1 eV on Cr and 1 eV on V)", "program": "dft", "known_error": "On oxides and halides with a U in our tests, it told rightly whether a magnet has a net moment or is an antiferromagnet in 158 of 184, missed measured ordered moments by 0.3 μB on average, and gave an order to 10 of 11 that really have none. Its competing phases and elements may have used one too. Put on one zero, their energies agreed within 0.13 meV per atom in nine of ten, but about one magnetic run in fifty ended in another state."}, "notes": ["The moments are spins alone, and a site's is that within a sphere whose radius is about 0.4 of its atom's shortest bond.", "A label such as O3 counts that element's sites, in the structure's order.", "In our tests on oxides, the gap in r²SCAN with a U missed measured ones by 0.5 eV on average, and was about as often too wide as too narrow."], "caution": "Some of these results are doubtful; see the notes after them.", "values": {"magnetic_order": "ferromagnetic", "kind_of_order_is_decided_in_this_method": false, "net_moment_μB_per_formula_unit": 3.0, "magnetisation_T": 0.25, "site_moments_μB": {"Cr": 2.38, "V": 0.07, "O3": -0.03}, "list_of_orders": [{"order": "parallel spins", "energy_meV_per_magnetic_atom": 0}, {"order": "spins opposed in none of the Cr–Cr pairs at 3.43 Å, none at 4.87 Å and all at 8.41 Å", "energy_meV_per_magnetic_atom": 0.0}, {"order": "spins opposed in none of the Cr–Cr pairs at 3.43 Å, half at 4.87 Å and none at 8.41 Å", "energy_meV_per_magnetic_atom": 1.9}, {"order": "spins opposed in half of the Cr–Cr pairs at 3.43 Å, none at 4.87 Å and none at 8.41 Å", "energy_meV_per_magnetic_atom": 2.5}, {"order": "spins opposed in all of the Cr–Cr pairs at 3.43 Å, all at 4.87 Å and all at 8.41 Å", "energy_meV_per_magnetic_atom": 4.1}]}, "structure": {"cell": {"a": 8.411, "b": 4.868, "c": 6.865, "beta": 101.07}, "sites": [["Rb", "2e", 0, 0.3911, 0.25], ["Cr", "2b", 0.5, 0.5, 0], ["V", "4g", 0.3305, 0.0036, 0.1239], ["O", "2f", 0.5, 0.7144, 0.25], ["O", "4g", 0.1543, 0.1231, 0.6219], ["O", "4g", 0.2966, 0.3219, 0.0214], ["O", "4g", 0.3886, 0.1593, 0.3882]], "relaxed_in": "r²SCAN+U (U = 1 eV on Cr and 1 eV on V)", "starting_structure": "a calculated one from the Materials Project"}, "ground_state": {"method": "r²SCAN+U", "program": "dft", "energy_above_hull_meV_per_atom": 4}, "notes_on_the_results": {"notes": ["By their coarse meshes of k-points, the list's energies can be several meV off.", "The magnetic order is undecided, since the lowest states are too close to rank with confidence. One of them has opposed spins and no net moment, and the values are for another.", "This is the lowest state found from 14 collinear starts. The list's distances and energies, per Cr, are from rougher runs with fewer k-points, on the structure relaxed from parallel spins. With the full k-points, and relaxed only where that promised a gain, the best other state lies within 0.1 meV per Cr of it. In the rougher runs, an opposed order at +2.5 meV per Cr has a gap in r²SCAN+U that is 0.07 eV wider than parallel spins'. The list leaves out further states, from +2.5 up."]}}